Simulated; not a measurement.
{"formula": "BaIn4Ga2", "space_group": "Cmmm", "property": "Bader charges", "method": {"name": "r²SCAN, with Bader's analysis of the density", "program": "our DFT code", "known_error": "In our tests on over 100 crystals, our DFT code's and VASP's mean charges of an element differed by 0.01 e in the median, and by about 0.3 e at most, in perchlorates, where our DFT code's match a calculation with all the electrons."}, "notes": ["Sites are numbered by element in the order of the structure's list, and are given only where an element's atoms differ by 0.05 e or more.", "A Bader charge is not an oxidation state: in a salt it's usually smaller, and in an alloy it also counts how the atoms share the space.", "Our own script averages the atoms' charges, and gives any maximum of the density on a bond between two like atoms of a non-metal or metalloid to those atoms.", "Electrons between the atoms, as in an electride, count as an atom's unless the density has a maximum there."], "values": {"mean_charges_e": {"Ba": 1.25, "In": -0.11, "Ga": -0.41}, "charges_of_unlike_sites_e": {"In1": -0.15, "In2": -0.06}, "mean_basin_volumes_Å3": {"Ba": 29.2, "In": 26.7, "Ga": 24.8}}, "structure": {"cell": {"a": 4.861, "b": 15.341, "c": 4.978}, "sites": [["Ba", "2a", 0, 0, 0], ["In", "4i", 0, 0.3135, 0], ["In", "4j", 0, 0.1812, 0.5], ["Ga", "4j", 0, 0.415, 0.5]], "relaxed_in": "r²SCAN", "starting_structure": "a calculated one from the Alexandria database"}, "ground_state": {"method": "r²SCAN", "program": "our DFT code", "energy_above_hull_meV_per_atom": 71, "magnetic_order": "none"}, "run_times": {"this_property": ["Our DFT code, r²SCAN single point with Bader charges (7 atoms, 480 k-points): 15 s on 4 vCPUs (AMD EPYC)."]}}